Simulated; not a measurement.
{"material": "amorphous SiO₂/largely crystalline HfO₂ with an oxide layer of Mo, at 10.9×10¹⁴ cations/cm²", "family": "thinner and thicker dipole layers between amorphous silica and largely crystalline hafnia", "design": {"dopant": "Mo", "codopant": null, "share": 50, "cations": 12}, "added_cations_1e14_per_cm2": {"Mo": 10.88}, "method": "Learned potentials made this structure. NEP89 quenched the two films, and PET-MAD relaxed them, and then, with every mass set to 25 u, melted the middle of the stack at 5000 K, held it at 3200 K for 4.5 ps, cooled it to 1400 K in 9 ps and then to 100 K, and relaxed it. r²SCAN at 500 eV (PAW, Γ point, dipole correction) then relaxed it for up to 12 steps, towards 0.12 eV/Å. Atoms tagged 0 stayed where the potentials put them, and those tagged 2 moved as one body. The undoped stacks' and crystalline oxides' values were calculated beforehand in the DFT code, with the same PAW files. A threshold shift is the vacuum step of a blank, which is the same stack with a layer of HfO₂, less this stack's. The blank's layer has as many cations as this one. What HSE06 adds to the blank is taken from a blank with eight. No cell was tested for whether bonds still join the silica to the hafnia.", "check_against_measurements": "At this dose the method failed its check. With La, Al and Y, mean shifts from the blank were 0.37 V off, where predicting no shift gives 0.29, though the three came out in the measured order. From the stack with no layer, which wasn't the check's zero, they were 0.20 V off. The measured values were interpolated or scaled from other doses, and the other elements and quantities are unchecked at this one. No measured shift was compared for Mo.", "limits": "There is no silicon channel, gate metal or fixed charge, and the layer was put at the interface by hand. The potentials have no explicit long-range electrostatics. PET-MAD's energies favour large dipoles more than r²SCAN's do, so it probably exaggerates differences between layers. The slab's free faces can set its gap. The melt's height is fixed by an assumed volume for each oxide, which the added thickness mostly repeats.", "note": "This is one small glass. Its step scatters from glass to glass by 0.6 to 1.2 V, depending on the layer, so only the mean of many is a prediction. A state's shares are as the DFT code divides it among the atoms, and another division would give other shares.", "zero_of_the_shifts": "The blank only adds HfO₂ to HfO₂, which should shift nothing, yet its vacuum step lies 0.41 ± 0.05 V from that of the stack with no layer, for an unknown cause. So the zero of these shifts is unsure by about that much, and those from the blank were mostly more negative than the measured ones.", "threshold_shift_of_all_cells_V": {"mean": -0.455, "standard_error": 0.092, "cells": 126, "mean_from_the_stack_with_no_layer": -0.041}, "r2SCAN": {"vacuum_step_hafnia_less_silica_eV": -1.259, "slab_gap_eV": 2.063, "highest_filled_state_shares": {"O": 0.95, "Si": 0.0, "Hf": 0.04, "Mo": 0.01}, "lowest_empty_state_shares": {"O": 0.36, "Si": 0.02, "Hf": 0.0, "Mo": 0.62}, "threshold_shift_V": -0.496, "largest_force_left_eV_per_angstrom": 0.331, "dopants": {"Mo": {"effective_coordination_number": 3.93, "oxygen_bond_angstrom": 1.783, "share_of_its_oxygens_on_Si": 0.14, "share_of_its_oxygens_on_Hf": 0.28}}, "Si_O_Si_bridges": 45, "oxygens_on_one_Si": 6, "O_O_bonds": 0}, "structure_from_the_learned_potentials": {"cell_angstrom": [10.5, 10.5, 33.0], "elements": "O O O O O O O O O Si O O Si Si O Si Si Si O O O O O O O Si O O O O O Si O O O O O O O O O O Si Si Si O Si O O O Si O O O Si Si O O Si Si Si O Si O Si Si O O Si O Si Si O Hf O O Hf Hf Hf O O Hf Hf O O O O Hf O O O O Hf Hf Hf Hf Hf O O O O Hf Hf O O O Hf O Hf O O O Hf Hf O O Hf O O Hf O Hf O O O Hf Hf O O O O O O Hf O O O O O O O O O O Mo O O O Mo O O O O O Mo O O O O Mo O Mo Mo O O O O O O O O O O O Mo Mo O Mo O O O O O Mo O O Mo O O O Mo O", "tags": "011011101101010001010010001001110010000111001101111111010001000001001111211122121221111211221111112221122222122211212222221212211111221222121111111111111111111111111111111111111111111111111111", "positions_angstrom": [[2.528, 2.356, 7.784], [5.024, 8.213, 12.594], [9.663, 0.921, 10.407], [9.384, 2.866, 5.511], [2.97, 2.183, 12.413], [0.887, 9.331, 9.917], [8.373, 2.442, 12.365], [5.701, 1.542, 8.169], [4.323, 2.017, 10.305], [1.664, 7.913, 9.91], [9.777, 0.232, 5.78], [0.815, 6.676, 10.572], [1.121, 2.605, 8.558], [9.606, 1.468, 11.973], [4.651, 5.591, 5.241], [5.046, 5.304, 8.395], [5.757, 1.38, 6.556], [9.86, 9.905, 9.806], [10.267, 6.33, 7.596], [1.132, 0.667, 17.604], [6.161, 8.542, 7.898], [0.676, 4.146, 8.401], [7.133, 9.741, 12.517], [8.3, 8.687, 6.229], [2.06, 7.514, 8.382], [2.782, 2.344, 6.165], [5.65, 2.712, 12.505], [6.246, 7.569, 5.456], [6.214, 5.723, 7.363], [5.942, 4.786, 17.467], [9.018, 9.0, 10.874], [1.033, 5.68, 11.842], [2.756, 3.814, 5.477], [6.211, 10.37, 6.082], [6.94, 2.203, 10.3], [10.495, 1.789, 7.716], [9.468, 9.701, 8.235], [2.093, 6.323, 6.072], [4.251, 1.66, 5.943], [4.759, 0.228, 12.135], [1.479, 2.194, 10.065], [5.798, 9.004, 10.313], [6.706, 8.83, 6.402], [8.045, 3.649, 6.097], [5.714, 9.472, 11.848], [2.493, 9.246, 13.51], [3.29, 5.213, 6.06], [8.344, 6.736, 11.902], [0.402, 2.311, 12.383], [4.78, 6.664, 9.269], [4.443, 1.789, 11.905], [5.519, 4.041, 9.219], [9.042, 8.277, 13.631], [10.23, 5.27, 12.738], [1.117, 7.121, 7.11], [7.04, 3.024, 11.702], [1.428, 1.684, 5.516], [7.371, 4.934, 5.269], [9.78, 4.975, 8.362], [1.707, 2.744, 11.57], [6.162, 5.963, 5.758], [6.855, 2.518, 6.121], [9.676, 9.382, 6.664], [8.59, 4.231, 7.537], [10.389, 1.69, 6.084], [5.993, 7.769, 9.292], [3.717, 4.89, 7.59], [0.492, 8.458, 6.419], [8.69, 9.342, 12.445], [9.211, 5.146, 9.865], [5.6, 2.453, 9.44], [7.956, 5.793, 10.664], [3.469, 9.152, 27.759], [3.562, 4.483, 22.324], [8.341, 3.425, 22.966], [8.816, 8.478, 22.045], [1.72, 2.751, 27.329], [1.721, 8.0, 27.326], [10.219, 4.411, 22.086], [6.972, 6.711, 27.695], [10.47, 0.287, 24.116], [3.469, 5.336, 26.228], [5.22, 7.999, 27.327], [1.663, 8.282, 22.082], [5.833, 1.543, 18.581], [6.976, 0.804, 23.943], [8.639, 5.714, 22.006], [10.474, 0.086, 26.228], [7.054, 8.102, 23.619], [2.106, 3.755, 20.703], [10.468, 3.902, 27.752], [5.219, 9.466, 25.939], [1.701, 1.568, 23.657], [5.144, 1.629, 23.584], [5.26, 7.042, 23.661], [0.052, 9.516, 22.341], [6.877, 4.483, 21.992], [6.942, 5.627, 24.066], [10.471, 6.712, 27.695], [3.471, 1.462, 27.701], [1.721, 4.215, 25.937], [8.463, 1.627, 20.321], [3.318, 9.478, 22.352], [8.722, 9.47, 25.935], [1.722, 1.489, 25.747], [8.723, 6.741, 25.741], [8.72, 2.749, 27.322], [10.471, 9.153, 27.753], [8.856, 1.686, 23.65], [6.967, 3.9, 27.748], [5.217, 1.487, 25.741], [6.971, 1.46, 27.692], [8.734, 6.927, 23.625], [1.659, 6.908, 23.649], [5.22, 6.738, 25.743], [9.399, 4.323, 16.988], [5.218, 2.75, 27.322], [8.72, 4.218, 25.934], [8.726, 1.49, 25.739], [10.47, 5.335, 26.227], [1.723, 6.737, 25.744], [6.97, 0.084, 26.226], [9.222, 0.705, 21.939], [3.47, 3.903, 27.754], [1.727, 0.325, 22.107], [6.969, 5.335, 26.227], [3.47, 0.085, 26.232], [10.365, 5.546, 24.075], [6.27, 1.611, 15.699], [3.652, 8.814, 20.455], [3.536, 5.554, 24.114], [9.803, 8.711, 17.484], [1.723, 9.464, 25.935], [8.722, 8.002, 27.323], [4.653, 0.905, 21.674], [3.47, 6.71, 27.699], [10.47, 1.461, 27.698], [5.218, 4.217, 25.932], [3.531, 0.305, 24.075], [6.971, 9.151, 27.752], [5.5, 3.469, 23.083], [3.191, 2.798, 23.334], [2.922, 8.091, 10.938], [1.873, 3.693, 17.992], [4.837, 1.948, 20.102], [1.694, 5.402, 22.346], [7.254, 6.817, 9.643], [10.466, 9.467, 20.181], [9.02, 6.397, 13.641], [3.328, 1.582, 19.388], [3.412, 7.473, 16.88], [3.943, 6.922, 14.286], [3.426, 8.057, 23.82], [0.232, 2.818, 23.333], [9.686, 5.974, 17.046], [6.887, 7.64, 20.445], [1.894, 6.58, 12.884], [4.562, 3.639, 20.536], [3.719, 1.604, 16.684], [1.639, 4.92, 19.455], [1.803, 8.802, 18.484], [4.646, 7.867, 15.695], [10.451, 9.924, 18.48], [1.826, 4.357, 11.442], [6.998, 10.008, 17.153], [5.092, 7.1, 18.774], [7.688, 5.573, 14.215], [8.206, 6.598, 17.975], [6.835, 2.577, 20.892], [2.786, 6.221, 19.514], [9.963, 6.505, 15.285], [9.166, 0.7, 18.62], [0.734, 6.118, 17.803], [0.129, 5.454, 20.182], [7.018, 8.85, 21.61], [3.187, 7.908, 12.804], [4.339, 9.709, 18.083], [5.698, 0.538, 16.86], [6.854, 5.069, 19.964], [9.665, 3.1, 20.626], [9.546, 0.138, 12.881], [6.137, 7.228, 16.22], [5.281, 8.837, 22.352], [2.09, 2.117, 17.025], [7.122, 10.341, 20.699], [1.432, 2.506, 15.534], [3.474, 8.372, 18.767], [10.454, 8.094, 23.868], [5.147, 5.835, 22.052], [7.12, 4.605, 11.375], [6.472, 5.987, 18.516], [4.831, 9.648, 15.539]]}, "structure_after_r2SCAN": {"cell_angstrom": [10.5, 10.5, 33.0], "elements": "O O O O O O O O O Si O O Si Si O Si Si Si O O O O O O O Si O O O O O Si O O O O O O O O O O Si Si Si O Si O O O Si O O O Si Si O O Si Si Si O Si O Si Si O O Si O Si Si O Hf O O Hf Hf Hf O O Hf Hf O O O O Hf O O O O Hf Hf Hf Hf Hf O O O O Hf Hf O O O Hf O Hf O O O Hf Hf O O Hf O O Hf O Hf O O O Hf Hf O O O O O O Hf O O O O O O O O O O Mo O O O Mo O O O O O Mo O O O O Mo O Mo Mo O O O O O O O O O O O Mo Mo O Mo O O O O O Mo O O Mo O O O Mo O", "tags": "011011101101010001010010001001110010000111001101111111010001000001001111211122121221111211221111112221122222122211212222221212211111221222121111111111111111111111111111111111111111111111111111", "positions_angstrom": [[2.528, 2.356, 7.784], [5.005, 8.111, 12.624], [9.698, 0.878, 10.416], [9.384, 2.866, 5.511], [3.024, 2.144, 12.402], [0.89, 9.276, 9.929], [8.421, 2.405, 12.351], [5.701, 1.542, 8.169], [4.394, 1.938, 10.322], [1.683, 7.864, 9.941], [9.777, 0.232, 5.78], [0.835, 6.611, 10.591], [1.121, 2.605, 8.558], [9.633, 1.392, 11.991], [4.651, 5.591, 5.241], [5.046, 5.304, 8.395], [5.757, 1.38, 6.556], [9.873, 9.862, 9.813], [10.267, 6.33, 7.596], [1.149, -0.078, 18.203], [6.161, 8.542, 7.898], [0.676, 4.146, 8.401], [7.151, 9.541, 12.59], [8.3, 8.687, 6.229], [2.06, 7.514, 8.382], [2.782, 2.344, 6.165], [5.712, 2.671, 12.494], [6.246, 7.569, 5.456], [6.214, 5.723, 7.363], [5.936, 4.037, 18.131], [9.025, 8.963, 10.876], [1.039, 5.658, 11.9], [2.756, 3.814, 5.477], [6.211, 10.37, 6.082], [6.997, 2.243, 10.269], [10.495, 1.789, 7.716], [9.468, 9.701, 8.235], [2.093, 6.323, 6.072], [4.251, 1.66, 5.943], [4.837, 0.181, 12.203], [1.494, 2.214, 10.069], [5.784, 8.989, 10.344], [6.706, 8.83, 6.402], [8.045, 3.649, 6.097], [5.724, 9.376, 11.906], [2.497, 9.329, 13.458], [3.29, 5.213, 6.06], [8.478, 6.728, 11.96], [0.453, 2.204, 12.408], [4.795, 6.662, 9.27], [4.503, 1.732, 11.922], [5.49, 4.035, 9.231], [9.148, 8.205, 13.703], [10.265, 5.208, 12.836], [1.117, 7.121, 7.11], [7.098, 3.024, 11.695], [1.428, 1.684, 5.516], [7.371, 4.934, 5.269], [9.78, 4.975, 8.362], [1.735, 2.705, 11.595], [6.162, 5.963, 5.758], [6.855, 2.518, 6.121], [9.676, 9.382, 6.664], [8.59, 4.231, 7.537], [10.389, 1.69, 6.084], [6.006, 7.77, 9.307], [3.717, 4.89, 7.59], [0.492, 8.458, 6.419], [8.722, 9.213, 12.473], [9.211, 5.151, 9.863], [5.629, 2.45, 9.444], [8.006, 5.823, 10.731], [3.603, 8.17, 28.503], [3.714, 3.48, 23.026], [8.499, 2.412, 23.713], [8.96, 7.441, 22.734], [1.854, 1.77, 28.073], [1.855, 7.018, 28.07], [10.331, 3.392, 22.861], [7.106, 5.729, 28.439], [10.614, -0.738, 24.855], [3.603, 4.354, 26.972], [5.354, 7.018, 28.071], [1.831, 7.209, 22.799], [6.02, 0.618, 19.362], [7.118, -0.219, 24.699], [8.746, 4.689, 22.73], [10.608, -0.895, 26.972], [7.16, 7.136, 24.267], [2.696, 3.378, 21.035], [10.602, 2.92, 28.496], [5.353, 8.485, 26.683], [1.843, 0.531, 24.396], [5.299, 0.617, 24.35], [5.406, 6.014, 24.381], [0.208, 8.469, 23.05], [6.994, 3.412, 22.681], [7.085, 4.663, 24.823], [10.605, 5.731, 28.439], [3.606, 0.48, 28.445], [1.855, 3.234, 26.681], [8.728, 0.624, 21.072], [3.479, 8.439, 23.062], [8.857, 8.489, 26.679], [1.857, 0.507, 26.491], [8.858, 5.76, 26.485], [8.854, 1.768, 28.066], [10.605, 8.172, 28.497], [9.0, 0.658, 24.391], [7.102, 2.918, 28.492], [5.351, 0.506, 26.485], [7.106, 0.479, 28.436], [8.842, 5.918, 24.354], [1.799, 5.852, 24.371], [5.354, 5.757, 26.488], [9.045, 3.983, 16.722], [5.353, 1.768, 28.066], [8.854, 3.237, 26.678], [8.86, 0.509, 26.483], [10.604, 4.354, 26.971], [1.857, 5.756, 26.488], [7.105, -0.898, 26.97], [9.406, -0.337, 22.682], [3.604, 2.921, 28.499], [1.872, -0.73, 22.856], [7.104, 4.354, 26.971], [3.604, -0.897, 26.976], [10.479, 4.554, 24.818], [6.473, 1.052, 16.552], [3.58, 8.025, 21.018], [3.664, 4.546, 24.827], [9.887, 7.809, 18.118], [1.857, 8.482, 26.679], [8.856, 7.021, 28.067], [4.897, -0.188, 22.453], [3.604, 5.729, 28.443], [10.605, 0.479, 28.443], [5.352, 3.235, 26.676], [3.673, -0.709, 24.81], [7.105, 8.17, 28.496], [5.682, 2.456, 23.911], [3.314, 1.737, 23.896], [2.911, 8.049, 10.998], [1.766, 2.856, 18.525], [5.042, 0.892, 20.902], [1.788, 4.258, 23.116], [7.262, 6.834, 9.715], [10.682, 8.468, 20.812], [9.093, 6.327, 13.791], [3.482, 0.64, 20.293], [3.676, 6.815, 17.318], [3.766, 7.007, 14.493], [3.585, 7.047, 24.542], [0.37, 1.791, 24.091], [9.487, 5.511, 17.251], [7.151, 6.643, 20.983], [1.843, 6.61, 12.934], [4.899, 2.568, 21.447], [3.857, 0.867, 17.571], [1.729, 4.223, 19.866], [1.972, 8.15, 18.874], [4.678, 7.436, 16.019], [10.639, 8.972, 19.12], [1.84, 4.325, 11.532], [7.153, 9.242, 17.664], [5.15, 6.274, 19.477], [7.69, 5.511, 14.146], [8.061, 5.844, 18.42], [7.108, 1.541, 21.658], [2.642, 5.692, 19.638], [9.833, 6.329, 15.536], [9.351, -0.252, 19.343], [0.434, 5.206, 18.143], [0.326, 4.519, 20.848], [7.17, 7.781, 22.238], [3.17, 7.916, 12.894], [4.605, 8.878, 18.734], [5.874, -0.161, 17.539], [6.977, 4.084, 20.624], [9.969, 2.07, 21.382], [9.526, 0.058, 12.884], [6.193, 6.694, 16.135], [5.378, 7.637, 22.846], [2.164, 1.291, 17.596], [7.295, 9.325, 21.439], [1.737, 1.574, 15.998], [3.612, 7.584, 19.321], [10.599, 7.072, 24.573], [5.309, 4.803, 22.774], [7.167, 4.611, 11.413], [6.53, 5.123, 19.267], [4.898, 9.22, 16.14]]}, "run_times": ["melt and quench of 2 cells with the learned potential PET-MAD, 64 runs (192 atoms): 2,609 to 7,186 s each on 4 vCPUs (AMD EPYC, Intel Xeon).", "r²SCAN relaxation, 127 runs (192 atoms): 134 to 1,825 s each on 16 vCPUs (AMD EPYC, Intel Xeon).", "HSE06 single point, 4 runs (192 atoms): 673 to 874 s each on 16 vCPUs (AMD EPYC)."]}